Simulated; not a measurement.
{"formula": "Rb2SrInSb2", "space_group": "Ibam", "property": "Mössbauer parameters", "of": {"nucleus": "121Sb"}, "method": {"name": "r²SCAN+rVV10", "program": "dft", "known_error": "In our tests its isomer shifts missed 16 measured ones by 0.5 mm/s on average, and its quadrupole couplings missed 83 measured ones of various elements, three of them Sb's, by 10% in the median."}, "notes": ["The parameters are for atoms at rest. Velocities are for the γ ray of 37.13 keV. The coupling is eQVzz, for the ground level's tabulated quadrupole moment Q of −543 mb (Stone, IAEA, INDC(NDS)-0833, 2021).", "The isomer shift is against InSb, from the density at the nucleus by a straight line that is fitted to the measured shifts of 16 sites. In our tests that line put InSb itself at +0.47 mm/s, and not at zero. How well it ranks similar crystals hasn't been tested.", "Spin–orbit coupling is left out, which can move the gradients at and beside In and Sb. In our tests it moved some heavy elements' by next to nothing, and Bi's in Bi₂Se₃ by over half.", "Where the asymmetry is near 1, the signs and Vzz's axis say little."], "values": {"sites": {"Sb": {"isomer_shift_mm_per_s": 0.36, "quadrupole_coupling_mm_per_s": 10.07, "Vzz_1e21_V_per_m2": -23.0, "asymmetry": 0.95, "Vzz_axis": "at 89° to its shortest bond (to In)"}}}, "structure": {"cell": {"a": 7.384, "b": 17.042, "c": 7.652}, "sites": [["Rb", "8j", 0.2329, 0.3211, 0], ["Sr", "4a", 0, 0, 0.25], ["In", "4b", 0.5, 0, 0.25], ["Sb", "8j", 0.2323, 0.6034, 0]], "relaxed_in": "r²SCAN+rVV10", "starting_structure": "a calculated one from the Alexandria database"}, "ground_state": {"method": "r²SCAN+rVV10", "program": "dft", "energy_above_hull_meV_per_atom": 90, "magnetic_order": "none"}, "notes_on_the_results": {"notes": ["By Löwdin's projections, Sb's valence shell holds 1.61 s and 4.02 p electrons, of which the p orbital along the axis of Vzz holds 1.52 electrons, and the two across it 1.25 each on average. These counts move charge from anions to cations, so they compare only between sites with like neighbours, and to about 0.03 electron. In our tests such counts followed large changes of a gradient, but not always those of about 10%. In a few test crystals an s electron was worth about −19 mm/s of shift, and a p electron +1."]}, "run_times": {"this_property": ["r²SCAN+rVV10 single point with electric field gradients, 2 runs (12 atoms): 14 s (200 k-points) and 35 s (432 k-points) on 16 vCPUs (Intel Xeon).", "r²SCAN+rVV10 single point (12 atoms, 200 k-points): 24 s on 16 vCPUs (Intel Xeon).", "Together these used 19 vCPU-minutes."]}}